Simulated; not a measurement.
{"material": "SrHf₀.₅Sn₀.₅O₃/KTaO₃ on SrHf₀.₅Sn₀.₅O₃(001)", "family": "junctions of perovskite oxides", "design": {"substrate": "SrHf0.5Sn0.5O3", "face": "001", "first": "SrHf0.5Sn0.5O3", "second": "KTaO3"}, "junction": "SrHf₀.₅Sn₀.₅O₃/KTaO₃ on SrHf₀.₅Sn₀.₅O₃(001)", "structure": "perovskite", "substrate": "SrHf₀.₅Sn₀.₅O₃", "face": "(001)", "method": {"program": "dft", "version": "0.2.0 for most permittivities and relaxations of superlattices", "settings": "PAW at 520 eV. Each layer is relaxed in r²SCAN as a strained bulk crystal. Its band edges are those of a dielectric-dependent hybrid, which is PBE0 with its share of exact exchange set once to the inverse of the layer's electronic permittivity in r²SCAN. r²SCAN adds the shifts from a finer k-mesh and from spin–orbit coupling. The potentials at the atoms of an r²SCAN superlattice line up the two layers, whose middles are held while the interfaces relax, and the barriers are the mean of its two interfaces'."}, "check_against_measurements": {"summary": "The barrier for holes was compared with five measured junctions (Schafranek et al., 2011; Treske et al., 2015; Baniecki et al., 2017; Kim et al., 2019; Hoffmann et al., 2026), which are too few for a verdict. Two of the five are photoemission values that their authors think 0.3 and 0.4 eV too small, and two more junctions were left out since laboratories disagree. Its mean error was 0.58 eV in a value, more than the measured values' mean size of 0.34 eV, and 0.43 eV in a change between two junctions, which beats predicting no change (0.73 eV) only through one of the five. Two barriers calculated as 1.1 eV were measured as 0.16 and 0.30 eV, and one calculated as −0.54 eV as 0.15 eV. HSE06, which hadn't been chosen beforehand, did better on the same five, with 0.37 eV in a value and 0.16 eV in a change. The barrier for electrons did worse than predicting no change, with a mean error of 1.2 eV on six junctions, whose values were derived from valence offsets and gaps, or from tunnelling fits that their authors call underestimates (Kim et al., 2017 and 2019; Cho et al., 2021). Alloys and the gaps are unchecked.", "properties": {"barrier for holes": {"bar": "missed, with too few cases, an error in a change of 0.43 eV, against a bar of 0.35 and 0.73 for predicting no change, and an error in a value of 0.58 eV, against a bar of 0.17", "least_change_taken_as_resolved": "0.75 eV"}}, "failed": {"barrier for electrons": "an error in a change of 0.83 eV, against a bar of 0.13 and 0.27 for predicting no change"}}, "warnings": "An alloy is one small ordered cell, the interfaces are undoped, and the atoms don't vibrate. Whether a layer could be grown, or would relax its strain, separate or take another structure, is untested. Each bulk layer keeps a centre of inversion, so a ferroelectric is calculated unpolarised. The superlattice's free planes can polarise. In five junctions with a titanate, barring their moves in the plane changed the r²SCAN line-up by up to 0.05 eV. Relaxed in the DFT code's r²SCAN, eleven alloys' lattice constants lay from 0.1% below to 0.8% above the interpolated ones, so an alloy's strains can be out by that much. Two B cations in equal amounts are in rock-salt order, whose gap may be far from a random alloy's. The layers share an AO plane at one interface and a BO₂ plane at the other, and the barriers are the mean of the two. Those planes leave no charge even where the cations' valences differ, so any electron gas is left out.", "definitions": "The barrier for electrons is the second layer's conduction edge less the first's, and that for holes is the first's valence edge less the second's. Of the four methods, the last is the result, and the only one that the check against measurements speaks of. The substrate only sets the lattice in the plane. Strain is positive under tension, against a lattice that in an alloy is interpolated linearly between calculated ones.", "barriers_from_the_first_layer_into_the_second_eV": {"r²SCAN": {"electrons": -2.274, "holes": -0.24}, "HSE06": {"electrons": -2.215, "holes": -0.322}, "dielectric-dependent hybrid": {"electrons": -2.357, "holes": -0.643}, "that hybrid with spin–orbit coupling": {"electrons": -2.5, "holes": -0.64}}, "calculated_alignment": "straddling (type I)", "layers": [{"material": "SrHf₀.₅Sn₀.₅O₃", "is_an_ordered_model_of_an_alloy": true, "strains_along_the_cell_vectors_in_the_plane_percent": [0.0, 0.0], "principal_strains_in_the_plane_percent": [0.0, 0.0], "strain_along_the_growth_percent": -0.08, "mean_bonds_A": {"Hf–O": 2.074, "Sn–O": 2.061}, "mean_B_O_B_angles_degrees": {"in the plane": 159.3, "across the plane": 158.7}, "electronic_permittivity_r2scan": 3.94, "share_of_exact_exchange": 0.254, "orbitals_of_the_edges_r2scan": {"valence": {"O 2p": 0.988}, "conduction": {"O 2s": 0.289, "O 2p": 0.117, "Hf 5s": 0.006, "Hf 6s": 0.102, "Sn 5s": 0.212, "Sr 4s": 0.015, "Sr 5s": 0.26}}, "gap_eV": {"r²SCAN": 5.001, "HSE06": 5.968, "dielectric-dependent hybrid": 6.749, "that hybrid with spin–orbit coupling": 6.754}, "structure_before_relaxing_A": {"symbols": ["O", "O", "O", "O", "O", "O", "O", "O", "O", "O", "O", "O", "Hf", "Sn", "Sn", "Hf", "Sr", "Sr", "Sr", "Sr"], "cell": [[5.751, 0.0, 0.0], [0.0, 5.751, 0.0], [0.0, 0.0, 8.134]], "positions": [[1.293975, 1.581525, -0.203329], [4.169475, 1.293975, 0.203329], [1.581525, 4.457025, -0.203329], [4.457025, 4.169475, 0.203329], [0.28758, 0.0, 2.0335], [2.58792, 2.8755, 2.0335], [1.293975, 1.581525, 4.270329], [4.169475, 1.293975, 3.863671], [1.581525, 4.457025, 4.270329], [4.457025, 4.169475, 3.863671], [-0.28758, 0.0, 6.1005], [3.16308, 2.8755, 6.1005], [0.0, 0.0, 0.0], [2.8755, 2.8755, 0.0], [0.0, 0.0, 4.067], [2.8755, 2.8755, 4.067], [2.8755, 0.0, 2.0335], [0.0, 2.8755, 2.0335], [2.8755, 0.0, 6.1005], [0.0, 2.8755, 6.1005]]}, "structure_after_relaxing_A": {"symbols": ["O", "O", "O", "O", "O", "O", "O", "O", "O", "O", "O", "O", "Hf", "Sn", "Sn", "Hf", "Sr", "Sr", "Sr", "Sr"], "cell": [[5.751, 0.0, 0.0], [0.0, 5.751, 0.0], [-0.004264, 0.0, 8.127539]], "positions": [[1.264614, 1.615615, 7.84708], [4.133079, 1.267114, 0.276354], [1.613657, 4.483886, 7.851184], [4.482122, 4.135385, 0.280459], [0.374492, 0.071782, 2.038227], [2.498876, 2.947282, 2.025542], [1.255447, 1.608386, 4.340124], [4.142246, 1.259885, 3.783311], [1.60449, 4.491115, 4.344228], [4.491289, 4.142614, 3.787415], [5.372244, -0.071782, 6.089312], [3.24786, 2.803718, 6.101996], [0.0, 0.0, 0.0], [2.8755, 2.8755, -0.0], [-0.002132, 0.0, 4.063769], [2.873368, 2.8755, 4.063769], [2.903132, -0.136508, 2.028636], [-0.029764, 2.738992, 2.035133], [2.843604, 0.136508, 6.098902], [0.0255, 3.012008, 6.092406]]}}, {"material": "KTaO₃", "is_an_ordered_model_of_an_alloy": false, "strains_along_the_cell_vectors_in_the_plane_percent": [1.91, 1.91], "principal_strains_in_the_plane_percent": [1.91, 1.91], "strain_along_the_growth_percent": -0.65, "mean_bonds_A": {"Ta–O": 2.016}, "mean_B_O_B_angles_degrees": {"in the plane": 180.0, "across the plane": 180.0}, "electronic_permittivity_r2scan": 4.97, "share_of_exact_exchange": 0.201, "orbitals_of_the_edges_r2scan": {"valence": {"O 2p": 1.0}, "conduction": {"Ta 5d": 1.0}}, "gap_eV": {"r²SCAN": 2.488, "HSE06": 3.431, "dielectric-dependent hybrid": 3.749, "that hybrid with spin–orbit coupling": 3.614}, "structure_before_relaxing_A": {"symbols": ["O", "O", "O", "O", "O", "O", "O", "O", "O", "O", "O", "O", "Ta", "Ta", "Ta", "Ta", "K", "K", "K", "K"], "cell": [[5.751, 0.0, 0.0], [0.0, 5.751, 0.0], [0.0, 0.0, 7.889744]], "positions": [[1.293975, 1.581525, -0.197254], [4.169475, 1.293975, 0.197254], [1.581525, 4.457025, -0.197254], [4.457025, 4.169475, 0.197254], [0.287535, 0.0, 1.972436], [2.587965, 2.8755, 1.972436], [1.293975, 1.581525, 4.142126], [4.169475, 1.293975, 3.747618], [1.581525, 4.457025, 4.142126], [4.457025, 4.169475, 3.747618], [-0.287535, 0.0, 5.917308], [3.163035, 2.8755, 5.917308], [0.0, 0.0, 0.0], [2.8755, 2.8755, 0.0], [0.0, 0.0, 3.944872], [2.8755, 2.8755, 3.944872], [2.8755, 0.0, 1.972436], [0.0, 2.8755, 1.972436], [2.8755, 0.0, 5.917308], [0.0, 2.8755, 5.917308]]}, "structure_after_relaxing_A": {"symbols": ["O", "O", "O", "O", "O", "O", "O", "O", "O", "O", "O", "O", "Ta", "Ta", "Ta", "Ta", "K", "K", "K", "K"], "cell": [[5.751, 0.0, 0.0], [0.0, 5.751, 0.0], [0.0, 0.0, 7.928194]], "positions": [[1.437761, 1.437739, 7.928174], [4.313261, 1.437761, 1.9e-05], [1.437739, 4.313239, 7.928174], [4.313239, 4.313261, 1.9e-05], [6e-06, 2.2e-05, 1.982048], [2.875494, 2.875522, 1.982048], [1.437761, 1.437739, 3.964116], [4.313261, 1.437761, 3.964077], [1.437739, 4.313239, 3.964116], [4.313239, 4.313261, 3.964077], [5.750994, -2.2e-05, 5.946145], [2.875506, 2.875478, 5.946145], [-0.0, 0.0, 0.0], [2.8755, 2.8755, 0.0], [-0.0, 0.0, 3.964097], [2.8755, 2.8755, 3.964097], [2.875525, 3.4e-05, 1.982048], [-2.5e-05, 2.875534, 1.982048], [2.875475, -3.4e-05, 5.946145], [2.5e-05, 2.875466, 5.946145]]}}], "superlattice": {"thicknesses_A": {"KTaO₃": 21.8, "SrHf₀.₅Sn₀.₅O₃": 26.4}, "atoms_held": [1, 3, 6, 8, 11, 14, 17, 20, 23, 26, 29, 31, 34, 36, 39, 42, 45, 48, 51, 53, 56, 59, 63, 66, 70, 73, 76, 79, 82, 85, 89, 92, 95, 98, 102, 105, 108, 111, 115, 118], "structure_before_relaxing_A": {"symbols": ["O", "O", "O", "O", "O", "O", "O", "O", "O", "O", "O", "O", "O", "O", "O", "O", "O", "O", "O", "O", "O", "O", "O", "O", "O", "O", "O", "O", "O", "O", "O", "O", "O", "Ta", "Ta", "Ta", "Ta", "Ta", "Ta", "Ta", "Ta", "Ta", "Ta", "Ta", "K", "K", "K", "K", "K", "K", "K", "K", "K", "K", "K", "O", "O", "O", "O", "O", "O", "O", "O", "O", "O", "O", "O", "O", "O", "O", "O", "O", "O", "O", "O", "O", "O", "O", "O", "O", "O", "O", "O", "O", "O", "O", "O", "O", "O", "O", "O", "O", "O", "O", "Hf", "Hf", "Hf", "Sn", "Sn", "Sn", "Sn", "Sn", "Sn", "Sn", "Hf", "Hf", "Hf", "Sr", "Sr", "Sr", "Sr", "Sr", "Sr", "Sr", "Sr", "Sr", "Sr", "Sr", "Sr", "Sr"], "cell": [[5.751, 0.0, 0.0], [0.0, 5.751, 0.0], [-0.013858, 0.0, 48.217035]], "positions": [[1.423903, 1.437739, 48.217016], [1.437761, 1.437739, 7.928174], [1.437761, 1.437739, 15.856368], [4.313261, 1.437761, 7.928213], [4.313261, 1.437761, 15.856407], [1.423881, 4.313239, 48.217016], [1.437739, 4.313239, 7.928174], [1.437739, 4.313239, 15.856368], [4.313239, 4.313261, 7.928213], [4.313239, 4.313261, 15.856407], [6e-06, 2.2e-05, 1.982048], [6e-06, 2.2e-05, 9.910242], [6e-06, 2.2e-05, 17.838436], [2.875494, 2.875522, 1.982048], [2.875494, 2.875522, 9.910242], [2.875494, 2.875522, 17.838436], [1.437761, 1.437739, 3.964116], [1.437761, 1.437739, 11.89231], [1.437761, 1.437739, 19.820504], [4.313261, 1.437761, 3.964077], [4.313261, 1.437761, 11.892271], [4.313261, 1.437761, 19.820465], [1.437739, 4.313239, 3.964116], [1.437739, 4.313239, 11.89231], [1.437739, 4.313239, 19.820504], [4.313239, 4.313261, 3.964077], [4.313239, 4.313261, 11.892271], [4.313239, 4.313261, 19.820465], [-6e-06, 5.750978, 5.946145], [-6e-06, 5.750978, 13.874339], [2.875506, 2.875478, 5.946145], [2.875506, 2.875478, 13.874339], [2.875506, 2.875478, 21.802533], [0.0, -0.0, 0.0], [0.0, -0.0, 7.928194], [0.0, -0.0, 15.856388], [2.8755, 2.8755, 7.928194], [2.8755, 2.8755, 15.856388], [0.0, -0.0, 3.964097], [0.0, -0.0, 11.892291], [0.0, -0.0, 19.820485], [2.8755, 2.8755, 3.964097], [2.8755, 2.8755, 11.892291], [2.8755, 2.8755, 19.820485], [2.875525, 3.4e-05, 1.982048], [2.875525, 3.4e-05, 9.910242], [2.875525, 3.4e-05, 17.838436], [-2.5e-05, 2.875534, 1.982048], [-2.5e-05, 2.875534, 9.910242], [-2.5e-05, 2.875534, 17.838436], [2.875475, 5.750966, 5.946145], [2.875475, 5.750966, 13.874339], [2.5e-05, 2.875466, 5.946145], [2.5e-05, 2.875466, 13.874339], [2.5e-05, 2.875466, 21.802533], [1.267812, 1.615615, 23.553959], [1.263548, 1.615615, 31.681498], [1.259284, 1.615615, 39.809037], [4.132013, 1.267114, 24.110772], [4.127749, 1.267114, 32.238311], [4.123485, 1.267114, 40.36585], [4.133079, 1.267114, 0.276354], [1.616855, 4.483886, 23.558063], [1.612591, 4.483886, 31.685602], [1.608327, 4.483886, 39.813141], [4.481056, 4.135385, 24.114877], [4.476792, 4.135385, 32.242416], [4.472528, 4.135385, 40.369955], [4.482122, 4.135385, 0.280459], [0.373426, 0.071782, 25.872645], [0.369162, 0.071782, 34.000184], [0.364898, 0.071782, 42.127723], [2.49781, 2.947282, 25.85996], [2.493546, 2.947282, 33.987499], [2.489282, 2.947282, 42.115038], [1.254381, 1.608386, 28.174542], [1.250117, 1.608386, 36.302081], [1.245853, 1.608386, 44.42962], [4.14118, 1.259885, 27.617729], [4.136916, 1.259885, 35.745268], [4.132652, 1.259885, 43.872807], [1.603424, 4.491115, 28.178646], [1.59916, 4.491115, 36.306185], [1.594896, 4.491115, 44.433724], [4.490223, 4.142614, 27.621833], [4.485959, 4.142614, 35.749372], [4.481695, 4.142614, 43.876911], [5.375442, 5.679218, 21.796191], [5.371178, 5.679218, 29.92373], [5.366914, 5.679218, 38.051269], [5.36265, 5.679218, 46.178808], [3.246794, 2.803718, 29.936414], [3.24253, 2.803718, 38.063953], [3.238266, 2.803718, 46.191492], [-0.001066, 0.0, 23.834418], [-0.00533, 0.0, 31.961957], [-0.009594, 0.0, 40.089496], [2.874434, 2.8755, 23.834418], [2.87017, 2.8755, 31.961957], [2.865906, 2.8755, 40.089496], [2.8755, 2.8755, 0.0], [-0.003198, 0.0, 27.898187], [-0.007462, 0.0, 36.025726], [-0.011726, 0.0, 44.153265], [2.872302, 2.8755, 27.898187], [2.868038, 2.8755, 36.025726], [2.863774, 2.8755, 44.153265], [2.902066, 5.614492, 25.863054], [2.897802, 5.614492, 33.990593], [2.893538, 5.614492, 42.118132], [5.72017, 2.738992, 25.869551], [5.715906, 2.738992, 33.99709], [5.711642, 2.738992, 42.124629], [2.846802, 0.136508, 21.805781], [2.842538, 0.136508, 29.93332], [2.838274, 0.136508, 38.060859], [2.83401, 0.136508, 46.188398], [0.024434, 3.012008, 29.926824], [0.02017, 3.012008, 38.054363], [0.015906, 3.012008, 46.181902]]}, "structure_after_relaxing_A": {"symbols": ["O", "O", "O", "O", "O", "O", "O", "O", "O", "O", "O", "O", "O", "O", "O", "O", "O", "O", "O", "O", "O", "O", "O", "O", "O", "O", "O", "O", "O", "O", "O", "O", "O", "Ta", "Ta", "Ta", "Ta", "Ta", "Ta", "Ta", "Ta", "Ta", "Ta", "Ta", "K", "K", "K", "K", "K", "K", "K", "K", "K", "K", "K", "O", "O", "O", "O", "O", "O", "O", "O", "O", "O", "O", "O", "O", "O", "O", "O", "O", "O", "O", "O", "O", "O", "O", "O", "O", "O", "O", "O", "O", "O", "O", "O", "O", "O", "O", "O", "O", "O", "O", "Hf", "Hf", "Hf", "Sn", "Sn", "Sn", "Sn", "Sn", "Sn", "Sn", "Hf", "Hf", "Hf", "Sr", "Sr", "Sr", "Sr", "Sr", "Sr", "Sr", "Sr", "Sr", "Sr", "Sr", "Sr", "Sr"], "cell": [[5.751, 0.0, 0.0], [0.0, 5.751, 0.0], [-0.013858, 0.0, 48.217035]], "positions": [[1.39762, 1.402573, 47.997984], [1.437761, 1.437739, 7.928174], [1.41349, 1.421405, 15.846861], [4.313261, 1.437761, 7.928213], [4.290313, 1.456123, 15.864981], [1.39173, 4.350418, 47.99611], [1.437739, 4.313239, 7.928174], [1.414572, 4.330198, 15.845064], [4.313239, 4.313261, 7.928213], [4.289589, 4.295683, 15.863801], [0.058166, 0.000282, 1.966117], [6e-06, 2.2e-05, 9.910242], [-0.001032, -0.004207, 17.833557], [2.788179, 2.875431, 2.023146], [2.875494, 2.875522, 9.910242], [2.80737, 2.876829, 17.83023], [1.41222, 1.418681, 3.992433], [1.437761, 1.437739, 11.89231], [1.446933, 1.397506, 19.89408], [4.296678, 1.451675, 3.950462], [4.313261, 1.437761, 11.892271], [4.288956, 1.441189, 19.759901], [1.413558, 4.335423, 3.99253], [1.437739, 4.313239, 11.89231], [1.446179, 4.352827, 19.895903], [4.295566, 4.301681, 3.950163], [4.313239, 4.313261, 11.892271], [4.277977, 4.322744, 19.772731], [-0.024544, 5.751361, 5.950909], [-6e-06, 5.750978, 13.874339], [2.869129, 2.876089, 5.94941], [2.875506, 2.875478, 13.874339], [2.998643, 2.841239, 21.746957], [-0.025699, 0.012133, -0.001989], [0.0, 0.0, 7.928194], [0.129395, 0.00104, 15.852397], [2.8755, 2.8755, 7.928194], [3.00018, 2.87711, 15.854371], [0.128892, 0.00429, 3.97541], [0.0, 0.0, 11.892291], [0.102821, 0.009786, 19.822626], [2.999672, 2.879715, 3.955491], [2.8755, 2.8755, 11.892291], [3.003103, 2.888731, 19.81624], [2.907712, 0.006025, 1.98686], [2.875525, 3.4e-05, 9.910242], [2.935336, 0.004455, 17.810447], [0.033231, 2.882577, 1.98515], [-2.5e-05, 2.875534, 9.910242], [0.068863, 2.878444, 17.830479], [2.911509, 5.752359, 5.955423], [2.875475, 5.750966, 13.874339], [0.031507, 2.877109, 5.956426], [2.5e-05, 2.875466, 13.874339], [0.044314, 2.89794, 21.843378], [1.373933, 1.519159, 23.690237], [1.263548, 1.615615, 31.681498], [1.255145, 1.618917, 39.821348], [4.184924, 1.296949, 24.011847], [4.127749, 1.267114, 32.238311], [4.117189, 1.259704, 40.364206], [4.363682, 1.422739, 0.001535], [1.645143, 4.482327, 23.632935], [1.612591, 4.483886, 31.685602], [1.612898, 4.486969, 39.825067], [4.435792, 4.186876, 24.054238], [4.476792, 4.135385, 32.242416], [4.478645, 4.127907, 40.368481], [4.341163, 4.357698, -0.000625], [0.32677, 0.037142, 25.879516], [0.369162, 0.071782, 34.000184], [0.336322, 0.06503, 42.129236], [2.542721, 2.944687, 25.870032], [2.493546, 2.947282, 33.987499], [2.517613, 2.940708, 42.118637], [1.246255, 1.615527, 28.153689], [1.250117, 1.608386, 36.302081], [1.19891, 1.647333, 44.383841], [4.13209, 1.246881, 27.625117], [4.136916, 1.259885, 35.745268], [4.104651, 1.221217, 43.948794], [1.613727, 4.499964, 28.173844], [1.59916, 4.491115, 36.306185], [1.639419, 4.532598, 44.388589], [4.511902, 4.122947, 27.644744], [4.485959, 4.142614, 35.749372], [4.51434, 4.109591, 43.956525], [5.544542, 5.746951, 21.734361], [5.374595, 5.683155, 29.928396], [5.366914, 5.679218, 38.051269], [5.498562, 5.722161, 46.207056], [3.244518, 2.798327, 29.940781], [3.24253, 2.803718, 38.063953], [3.108738, 2.838251, 46.200859], [0.046407, -0.018346, 23.850596], [-0.00533, 0.0, 31.961957], [-0.013961, -0.000958, 40.087344], [2.876626, 2.870797, 23.842774], [2.87017, 2.8755, 31.961957], [2.869252, 2.874266, 40.088332], [2.877434, 2.88716, 0.004592], [-0.006752, -0.001244, 27.905727], [-0.007462, 0.0, 36.025726], [0.002481, -0.008252, 44.15498], [2.880721, 2.880567, 27.900784], [2.868038, 2.8755, 36.025726], [2.845147, 2.864396, 44.160095], [2.896231, 5.647951, 25.830345], [2.897802, 5.614492, 33.990593], [2.887106, 5.612872, 42.129414], [5.734755, 2.75464, 25.849167], [5.715906, 2.738992, 33.99709], [5.717169, 2.739712, 42.136136], [2.934516, 0.059901, 21.867012], [2.843139, 0.139872, 29.92959], [2.838274, 0.136508, 38.060859], [2.869529, 0.050727, 46.234386], [0.025502, 3.01102, 29.920235], [0.02017, 3.012008, 38.054363], [-0.031652, 2.932122, 46.232879]]}}, "run_times": ["r²SCAN relaxation of a strained layer in the DFT code, 4 runs (20 atoms): 33 to 45 s each on 16 vCPUs (AMD EPYC, Intel Xeon).", "r²SCAN bands and permittivity of a strained layer in the DFT code, 2 runs (20 atoms): 43 to 80 s each on 16 vCPUs (AMD EPYC).", "r²SCAN, HSE06, dielectric-dependent hybrid and spin–orbit levels of a strained layer in the DFT code, 2 runs (20 atoms): 59 to 163 s each on 16 vCPUs (AMD EPYC).", "r²SCAN relaxation of the superlattice (120 atoms): 186 s on 16 vCPUs (AMD EPYC)."]}